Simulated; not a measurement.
{"formula": "SbSeI", "space_group": "P2_1/m", "property": "refractive index and optical absorption", "method": {"name": "r²SCAN+rVV10 by independent particles, moved to HSE06's gap, without excitons, local fields, phonons or spin–orbit coupling", "program": "dft", "known_error": "In our tests on 54 crystals with direct gaps over 1.2 eV, it missed the refractive index measured below the gap by 3% on average, while Abbe numbers were about a quarter too high, and absorption near the edge was often only half the measured."}, "notes": ["Local fields would lower the index and the absorption most for light polarised perpendicular to its layers. In our tests on four layered semiconductors, that index less the one within the layers was 0.2 to 0.6 too high, so a large birefringence may be half the real one, and a small one many times too small or of the wrong sign. If p, d or f levels of Sb and I form a band edge, spin–orbit coupling mixes them, which can shrink the spread between polarisations.", "The onsets share the error of HSE06's gap. In our tests on 150 semiconductors to which it gave 1 to 4 eV, HSE06 missed the measured gap by 0.3 eV on average, and was up to about 1 eV too narrow in ionic ones.", "Coordinates of k are in the reciprocal axes of the conventional cell.", "The remaining notes are on the crystal's structure and ground state.", "The gap in r²SCAN+rVV10 is typically 20 to 30% too narrow, by our tests.", "With spin–orbit coupling a gap in r²SCAN+rVV10 is usually too narrow, so it needn't be nearer the real one than the gap without."], "caution": "Some of these results are doubtful; see the notes after them.", "values": {"refractive_index_at_long_wavelengths": 3.18, "electronic_permittivity": 10.1, "refractive_index_at_589_nm": 4.05, "refractive_index_at_589_nm_by_polarisation": {"at 19° from c": 3.52, "at 17° from a": 3.96, "along b": 4.61}, "birefringence_at_long_wavelengths": 0.438, "birefringence_at_589_nm": 1.091, "abbe_number": null, "onset_of_direct_absorption_at_1_per_μm_eV": 1.81, "onset_above_band_gap_eV": 0.37, "onset_of_direct_absorption_at_10_per_μm_eV": 2.22, "direct_absorption_at_589_nm_per_μm": 8.1, "efficiency_of_an_ideal_solar_cell_0.5_μm_thick_by_direct_absorption_percent": 20.4}, "structure": {"cell": {"a": 7.338, "b": 4.136, "c": 6.826, "beta": 92.27}, "sites": [["Sb", "2e", 0.2208, 0.25, 0.007], ["Se", "2e", 0.9232, 0.25, 0.7687], ["I", "2e", 0.6137, 0.25, 0.287]], "relaxed_in": "r²SCAN+rVV10", "starting_structure": "a calculated one from the Open Quantum Materials Database"}, "ground_state": {"method": "r²SCAN+rVV10", "program": "dft", "energy_above_hull_meV_per_atom": 32, "magnetic_order": "none"}, "notes_on_the_results": {"notes": ["Every transition is moved up by 0.32 eV, which makes the least direct gap 1.75 eV, as in HSE06. The band gap in HSE06 is 1.45 eV, and without phonons nothing is absorbed between the two.", "The transition across r²SCAN+rVV10's least direct gap, at the zone-boundary point k = (0, 0, 0.5), is allowed: its Kane energy 2|p|²/m is 1.45 eV, as a mean over polarisations.", "Some polarisation reaches 1 per μm at 1.76 eV, and at 1.97 eV all of them do, a spread of 0.21 eV. The first polarisation lies at 38° from c and the last along b, 90° apart.", "Up to 9 eV, the mean ε₂, smoothed by 0.1 eV, has a peak of 18 at 3.9 eV.", "Light of 589 nm lies above the direct gap, so the index there is the real part of a complex one, which we haven't tested and which can change fast with the wavelength. The mean index rises by 0.5216 from 656 to 486 nm, for an Abbe number of 5.8, which doesn't count, since the crystal absorbs at or near those wavelengths.", "Sunlight (AM1.5G) offers 31.0 mA/cm² above the band gap of 1.45 eV, of which a film 500 nm thick on a mirror, with no reflection at its front, absorbs 19.5 by direct transitions. With only the radiative loss of a perfect absorber with that gap, a film's efficiency would be 20.4%. With so indirect a gap a real film also absorbs with a phonon's help, as silicon does, and could be far more efficient.", "Spin–orbit coupling, which is left out, narrows the least direct gap by 0.25 eV, and may move the onsets by as much. The absorption at 589 nm could then be much stronger.", "The remaining notes are on the crystal's structure and ground state.", "The crystal lies 32 meV per atom above another structure of this formula, a measured one (COD 1008204) in space group Pnma, whose strongest bonds, judged by their lengths, form chains."]}, "run_times": {"this_property": ["HSE06 single point with band energies (6 atoms, 80 k-points, bands at 4 k-points): 9 s on 16 vCPUs (AMD EPYC).", "r²SCAN+rVV10 single point with independent-particle optics (6 atoms, 80 k-points, 20-point k-mesh for the optics, 84 bands, k·p interpolation between the k-points): 62 s on 4 vCPUs (Intel Xeon).", "r²SCAN+rVV10 single point with independent-particle optics (6 atoms, 80 k-points, 1 k-point for the optics, 11 empty bands): 27 s on 4 vCPUs (Intel Xeon).", "Together these used 8.3 vCPU-minutes."]}}